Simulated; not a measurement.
{"formula": "MgCdSe2", "space_group": "R3m", "property": "Pockels effect", "method": {"name": "r²SCAN perturbation theory for χ⁽²⁾, the Raman tensors and the Born charges, and r²SCAN+rVV10 finite displacements for the vibrations at Γ, in a clamped cell at 0 K and at low optical frequency", "program": "The DFT code, with our own scripts for combining those by Veithen, Gonze and Ghosez's formula", "known_error": "In our tests on ten bulk crystals with gaps over 1.5 eV in r²SCAN, a main entry was typically 16% from the measured one and 0.6 to 1.3 times it, but three or four times off against films of AlN and GaN, and other entries were rougher."}, "notes": ["r is in Voigt's notation, with x along a and z along c. Symmetry gives the entries that aren't listed, and all change sign in the inverted crystal.", "Each largest value is over all polarisations of the light and directions of the field. The field's sense, which isn't given, is the one that makes r positive, and its parts' signs follow that.", "A field E changes the refractive index n by −n³rE/2.", "The remaining notes are on the crystal's structure and ground state.", "The gap in r²SCAN+rVV10 is typically 20 to 30% too narrow, by our tests."], "structure": {"cell": {"a": 4.256, "c": 20.802}, "sites": [["Mg", "3a", 0, 0, 0], ["Cd", "3a", 0, 0, 0.4979], ["Se", "3a", 0, 0, 0.3709], ["Se", "3a", 0, 0, 0.8768]], "relaxed_in": "r²SCAN+rVV10", "starting_structure": "a calculated one from the Alexandria database"}, "values": {"largest_r_pm_per_V": 2.75, "largest_n3r_pm_per_V": 32.8, "largest_n3r_over_the_permittivity_along_the_field_pm_per_V": 4.09, "of_the_largest_r": {"light_polarised": "at θ = 72° from z and φ = −30° from x", "field": "at θ = 69° from z and φ = −30° from x", "electrons_part_pm_per_V": 2.15, "ions_part_pm_per_V": 0.6, "clamped_permittivity_along_the_field": 8.04, "vibrations_that_give_most": [{"frequency_cm-1": 43, "part_pm_per_V": 0.53, "kinetic_energy": "60% on Se, 25% on Cd and 15% on Mg"}, {"frequency_cm-1": 273, "part_pm_per_V": -0.21, "kinetic_energy": "76% on Mg and 24% on Se"}, {"frequency_cm-1": 173, "part_pm_per_V": 0.15, "kinetic_energy": "63% on Se and 37% on Cd"}]}, "r_pm_per_V": {"r22": -2.05, "r33": 1.89, "r13": -1.29, "r51": -1.21}, "electrons_parts_pm_per_V": {"r22": -1.7, "r33": 2.02, "r13": -0.89, "r51": -0.9}, "ions_parts_pm_per_V": {"r22": -0.35, "r33": -0.13, "r13": -0.4, "r51": -0.31}, "refractive_indices_for_light_polarised": {"across c": 2.288, "along c": 2.271}}, "ground_state": {"method": "r²SCAN+rVV10", "program": "dft", "energy_above_hull_meV_per_atom": 15, "magnetic_order": "none"}, "notes_on_the_results": {"notes": ["The electrons' response keeps r²SCAN's own gap, which is about 1.9 eV on its k-mesh, though a mesh can miss the band edges. The cell is clamped, as above its acoustic resonances, so the part that a piezoelectric strain adds is left out.", "The product n³r is largest for about the same light and field as r.", "The ratio of n³r to the clamped permittivity along the field is largest for about the same light and field as r."]}, "run_times": {"this_property": ["r²SCAN DFPT Raman tensors and χ⁽²⁾ with their ground state (4 atoms, 6×6×6 k-mesh, 12×12×12 k-mesh for the density and further k-points of its own for the field's response): 80 s on 16 vCPUs (AMD EPYC).", "r²SCAN+rVV10 finite-difference Γ-point phonons with their ground state (4 atoms, 196 k-points): 21 s on 16 vCPUs (AMD EPYC).", "r²SCAN DFPT permittivity and Born charges with their ground state (4 atoms, 196 k-points, further k-points of its own for the field's response): 46 s on 4 vCPUs (AMD EPYC).", "Together these used 30 vCPU-minutes."]}}